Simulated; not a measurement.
{"material": "amorphous SiO₂/largely crystalline HfO₂ with an oxide layer of 50% Ca and 50% V", "family": "dipole layers between amorphous silica and largely crystalline hafnia", "design": {"dopant": "V", "codopant": "Ca", "share": 50}, "added_cations_1e14_per_cm2": {"Ca": 3.63, "V": 3.63}, "method": "Learned potentials made this structure. NEP89 quenched the two films, and PET-MAD relaxed them, and then, with every mass set to 25 u, melted the middle of the stack at 5000 K, held it at 3200 K for 4.5 ps, cooled it to 1400 K in 9 ps and then to 100 K, and relaxed it. r²SCAN at 500 eV (PAW, Γ point, dipole correction) then relaxed it for up to 12 steps, towards 0.12 eV/Å. Atoms tagged 0 stayed where the potentials put them, and those tagged 2 moved as one body. The undoped stacks' and crystalline oxides' values were calculated beforehand in the DFT code, with the same PAW files. A threshold shift is the vacuum step of a blank, which is the same stack with a layer of HfO₂, less this stack's.", "check_against_measurements": "This method missed its check: for six elements, differences between mean shifts were 0.32 V off, where 0.25 was allowed and predicting no change gives 0.44. That supports a large change's direction, and not its size. The other quantities are unchecked. No measured shift was compared for Ca. No measured shift was compared for V.", "limits": "There is no silicon channel, gate metal or fixed charge, and the layer was put at the interface by hand. The potentials have no explicit long-range electrostatics. PET-MAD's energies favour large dipoles more than r²SCAN's do, so it probably exaggerates differences between layers. The slab's free faces can set its gap. The melt's height is fixed by an assumed volume for each oxide, which the added thickness mostly repeats.", "note": "This is one small glass. Its step scatters from glass to glass by 0.6 to 1.2 V, depending on the layer, so only the mean of many is a prediction. A state's shares are as the DFT code divides it among the atoms, and another division would give other shares.", "zero_of_the_shifts": "The blank only adds HfO₂ to HfO₂, which should shift nothing, yet its vacuum step lies 0.26 ± 0.05 V from that of the stack with no layer, for an unknown cause. So the zero of these shifts is unsure by about that much, and those from the blank were mostly more negative than the measured ones.", "threshold_shift_of_all_cells_V": {"mean": -0.454, "standard_error": 0.074, "cells": 126, "mean_from_the_stack_with_no_layer": -0.197}, "r2SCAN": {"vacuum_step_hafnia_less_silica_eV": -1.113, "slab_gap_eV": 2.524, "highest_filled_state_shares": {"Si": 0.02, "O": 0.95, "Hf": 0.0, "V": 0.01, "Ca": 0.02}, "lowest_empty_state_shares": {"Si": 0.0, "O": 0.27, "Hf": 0.02, "V": 0.7, "Ca": 0.01}, "threshold_shift_V": -1.029, "largest_force_left_eV_per_angstrom": 0.08, "dopants": {"Ca": {"effective_coordination_number": 4.85, "oxygen_bond_angstrom": 2.324, "share_of_its_oxygens_on_Si": 0.5, "share_of_its_oxygens_on_Hf": 0.5}, "V": {"effective_coordination_number": 4.01, "oxygen_bond_angstrom": 1.726, "share_of_its_oxygens_on_Si": 0.12, "share_of_its_oxygens_on_Hf": 0.65}}, "Si_O_Si_bridges": 42, "oxygens_on_one_Si": 12, "O_O_bonds": 0}, "structure_from_the_learned_potentials": {"cell_angstrom": [10.5, 10.5, 29.0], "elements": "Si Si O O O Si O Si Si O O Si O O Si O O O O O O Si O O Si Si Si Si O O O Si O O O O Si O Si O O O O O Si O O O Si O O Si O Si O O Si O O O Si O Si O O O O O Si O Si O Hf O Hf O O O O O O O O O Hf Hf Hf Hf O O O O O O O Hf Hf Hf O O O O O Hf Hf O O O O Hf O Hf O O O Hf O Hf Hf O Hf O O Hf O O O O Hf Hf Hf O Hf O O O O O Hf O Hf O O O O V O O O O O O V O O O Ca O V O Ca Ca O Ca O V", "tags": "1101001110111000010010110100001001100010000000110111110001011111001110111111111111212121212221121122212222212222121221221212122121211121211112221111111111111111111111", "positions_angstrom": [[9.356, 6.147, 11.772], [5.712, 7.526, 9.366], [6.332, 1.3, 5.049], [5.635, 5.554, 12.775], [5.314, 8.679, 8.257], [4.929, 1.329, 5.903], [4.738, 3.142, 12.713], [7.527, 3.893, 10.359], [2.199, 9.065, 12.5], [9.841, 3.925, 6.777], [5.929, 4.183, 10.572], [8.803, 1.193, 11.55], [1.205, 3.434, 11.307], [1.359, 10.039, 5.296], [8.41, 9.022, 7.244], [3.289, 8.158, 5.476], [5.456, 6.79, 6.273], [8.495, 5.009, 11.034], [3.045, 9.826, 7.489], [9.927, 9.384, 6.815], [4.462, 6.602, 9.85], [8.284, 3.799, 7.238], [2.17, 1.335, 10.044], [1.169, 1.278, 14.771], [10.483, 0.13, 5.941], [8.37, 6.27, 14.823], [7.74, 1.018, 5.824], [6.879, 6.454, 6.967], [4.402, 2.863, 5.983], [0.426, 1.409, 6.811], [10.182, 1.322, 10.718], [3.821, 6.833, 6.256], [3.861, 0.31, 5.213], [6.928, 7.743, 17.187], [3.048, 3.482, 15.68], [8.003, 7.577, 6.639], [0.567, 2.962, 7.203], [3.082, 6.84, 7.734], [0.873, 2.268, 10.218], [7.867, 2.301, 6.81], [8.279, 9.181, 8.836], [9.19, 0.723, 5.07], [6.716, 6.516, 8.586], [3.444, 5.372, 5.629], [4.472, 10.071, 8.262], [1.948, 3.514, 6.628], [6.553, 1.524, 13.846], [4.203, 10.372, 9.833], [2.856, 9.693, 5.859], [7.826, 2.532, 18.257], [7.855, 2.441, 11.095], [3.391, 5.8, 8.899], [6.533, 8.227, 10.577], [3.206, 7.929, 16.932], [8.104, 3.951, 8.83], [0.556, 2.949, 8.821], [3.469, 4.04, 6.579], [3.254, 4.976, 11.7], [7.447, 10.14, 6.606], [9.086, 5.323, 15.973], [4.859, 4.501, 11.867], [1.954, 9.146, 10.83], [1.729, 4.986, 11.138], [0.485, 5.889, 11.712], [3.98, 4.497, 8.084], [5.157, 0.792, 7.437], [1.984, 5.442, 9.602], [8.205, 10.209, 11.244], [2.832, 0.02, 10.679], [7.414, 4.981, 6.542], [8.073, 8.8, 10.437], [9.014, 7.628, 11.122], [9.077, 1.198, 17.775], [0.899, 4.303, 17.178], [7.565, 3.814, 19.683], [5.813, 3.035, 20.317], [4.838, 7.186, 18.754], [9.252, 1.278, 13.137], [4.243, 6.996, 16.114], [8.836, 7.83, 14.942], [3.908, 9.265, 17.613], [9.32, 0.636, 19.865], [2.434, 9.587, 23.942], [1.89, 5.188, 20.098], [2.432, 2.902, 22.416], [0.946, 0.746, 19.912], [5.931, 8.151, 22.422], [7.732, 9.111, 16.164], [4.182, 6.748, 21.936], [6.172, 8.494, 20.383], [9.433, 9.583, 23.947], [7.681, 9.27, 22.129], [2.431, 1.526, 23.889], [9.51, 3.487, 20.264], [8.259, 9.838, 18.023], [4.184, 0.237, 23.514], [0.44, 8.303, 15.182], [5.854, 6.117, 17.238], [2.432, 6.777, 23.892], [0.682, 9.27, 22.126], [0.685, 6.749, 21.935], [0.858, 9.664, 18.697], [0.682, 4.02, 22.124], [5.932, 2.903, 22.417], [7.683, 0.236, 23.515], [2.43, 4.335, 23.943], [7.68, 6.75, 21.936], [9.732, 10.109, 15.697], [4.181, 1.499, 21.933], [7.682, 5.486, 23.515], [0.684, 1.498, 21.931], [9.432, 2.902, 22.416], [3.988, 2.051, 17.803], [5.933, 4.331, 23.946], [5.612, 4.041, 16.329], [4.182, 5.486, 23.517], [7.683, 1.498, 21.932], [4.42, 9.144, 19.548], [0.683, 5.486, 23.514], [9.433, 6.773, 23.889], [0.534, 7.762, 19.101], [4.182, 4.021, 22.128], [10.251, 5.791, 18.69], [9.432, 8.152, 22.42], [10.327, 7.686, 17.176], [4.185, 9.273, 22.125], [9.432, 1.522, 23.885], [2.233, 2.59, 20.191], [2.433, 8.153, 22.419], [3.488, 6.171, 19.789], [0.683, 0.237, 23.512], [2.987, 0.156, 19.857], [0.683, 3.962, 19.215], [9.332, 8.34, 20.244], [5.932, 9.58, 23.951], [7.006, 0.589, 16.298], [9.433, 4.333, 23.944], [2.611, 7.988, 20.281], [4.268, 1.755, 19.784], [6.979, 5.297, 18.667], [7.828, 9.673, 19.958], [5.933, 1.521, 23.884], [7.683, 4.021, 22.126], [5.929, 6.772, 23.892], [4.256, 0.82, 15.177], [4.085, 3.591, 16.942], [6.814, 6.039, 15.13], [2.298, 7.039, 17.995], [5.642, 0.296, 19.557], [0.885, 6.354, 15.353], [8.885, 5.908, 13.328], [9.397, 2.174, 15.836], [0.083, 5.748, 16.795], [2.19, 8.793, 15.953], [3.228, 8.009, 12.998], [0.826, 9.088, 13.37], [2.586, 0.487, 16.738], [6.313, 9.279, 14.636], [10.019, 1.1, 14.734], [2.943, 0.158, 12.337], [6.382, 3.839, 14.158], [5.049, 7.354, 13.922], [3.967, 4.812, 18.195], [3.089, 2.096, 13.646], [0.49, 1.889, 18.303], [5.924, 0.49, 14.937]]}, "structure_after_r2SCAN": {"cell_angstrom": [10.5, 10.5, 29.0], "elements": "Si Si O O O Si O Si Si O O Si O O Si O O O O O O Si O O Si Si Si Si O O O Si O O O O Si O Si O O O O O Si O O O Si O O Si O Si O O Si O O O Si O Si O O O O O Si O Si O Hf O Hf O O O O O O O O O Hf Hf Hf Hf O O O O O O O Hf Hf Hf O O O O O Hf Hf O O O O Hf O Hf O O O Hf O Hf Hf O Hf O O Hf O O O O Hf Hf Hf O Hf O O O O O Hf O Hf O O O O V O O O O O O V O O O Ca O V O Ca Ca O Ca O V", "tags": "1101001110111000010010110100001001100010000000110111110001011111001110111111111111212121212221121122212222212222121221221212122121211121211112221111111111111111111111", "positions_angstrom": [[9.432, 6.182, 11.749], [5.733, 7.539, 9.37], [6.332, 1.3, 5.049], [5.709, 5.757, 12.697], [5.314, 8.679, 8.257], [4.929, 1.329, 5.903], [4.96, 3.303, 12.755], [7.589, 3.91, 10.368], [2.334, 9.232, 12.49], [9.841, 3.925, 6.777], [6.007, 4.261, 10.568], [8.881, 1.207, 11.528], [1.238, 3.446, 11.31], [1.359, 10.039, 5.296], [8.41, 9.022, 7.244], [3.289, 8.158, 5.476], [5.456, 6.79, 6.273], [8.581, 5.002, 11.061], [3.045, 9.826, 7.489], [9.927, 9.384, 6.815], [4.476, 6.616, 9.852], [8.284, 3.799, 7.238], [2.258, 1.422, 9.994], [1.372, 1.498, 14.675], [10.483, 0.13, 5.941], [8.57, 6.511, 14.801], [7.74, 1.018, 5.824], [6.879, 6.454, 6.967], [4.402, 2.863, 5.983], [0.426, 1.409, 6.811], [10.257, 1.294, 10.684], [3.821, 6.833, 6.256], [3.861, 0.31, 5.213], [7.217, 8.009, 17.108], [3.316, 3.805, 15.548], [8.003, 7.577, 6.639], [0.567, 2.962, 7.203], [3.082, 6.84, 7.734], [0.919, 2.284, 10.207], [7.867, 2.301, 6.81], [8.279, 9.181, 8.836], [9.19, 0.723, 5.07], [6.716, 6.516, 8.586], [3.444, 5.372, 5.629], [4.472, 10.071, 8.262], [1.948, 3.514, 6.628], [6.805, 1.78, 13.809], [4.291, 10.438, 9.821], [2.856, 9.693, 5.859], [8.148, 2.824, 18.157], [7.928, 2.446, 11.062], [3.415, 5.807, 8.895], [6.56, 8.246, 10.58], [3.477, 8.224, 16.83], [8.104, 3.951, 8.83], [0.556, 2.949, 8.821], [3.469, 4.04, 6.579], [3.309, 4.956, 11.72], [7.447, 10.14, 6.606], [9.294, 5.601, 15.975], [4.964, 4.627, 11.862], [2.07, 9.259, 10.829], [1.787, 4.99, 11.146], [0.557, 5.919, 11.7], [3.98, 4.497, 8.084], [5.157, 0.792, 7.437], [2.025, 5.43, 9.61], [8.254, 10.223, 11.255], [2.931, 0.134, 10.662], [7.414, 4.981, 6.542], [8.102, 8.82, 10.435], [9.064, 7.642, 11.077], [9.404, 1.483, 17.706], [1.166, 4.576, 17.099], [7.88, 4.107, 19.58], [6.122, 3.352, 20.204], [5.144, 7.505, 18.663], [9.386, 1.351, 13.091], [4.519, 7.293, 16.024], [9.067, 8.056, 14.865], [4.176, 9.563, 17.503], [9.634, 0.922, 19.776], [2.754, 9.916, 23.833], [2.22, 5.497, 20.009], [2.752, 3.232, 22.307], [1.264, 1.04, 19.83], [6.252, 8.48, 22.313], [7.956, 9.388, 16.075], [4.502, 7.077, 21.827], [6.479, 8.827, 20.278], [9.754, 9.912, 23.838], [8.002, 9.599, 22.02], [2.752, 1.856, 23.78], [9.833, 3.775, 20.163], [8.534, 10.153, 17.914], [4.504, 0.566, 23.405], [0.676, 8.534, 15.147], [6.118, 6.389, 17.155], [2.753, 7.106, 23.783], [1.002, 9.599, 22.017], [1.005, 7.078, 21.826], [1.155, 9.95, 18.607], [1.002, 4.349, 22.015], [6.252, 3.232, 22.308], [8.004, 0.565, 23.406], [2.75, 4.664, 23.834], [8.001, 7.079, 21.827], [9.965, 10.342, 15.651], [4.501, 1.828, 21.824], [8.003, 5.816, 23.406], [1.005, 1.827, 21.822], [9.753, 3.231, 22.307], [4.205, 2.37, 17.699], [6.254, 4.66, 23.836], [5.883, 4.292, 16.244], [4.502, 5.816, 23.408], [8.004, 1.827, 21.823], [4.721, 9.461, 19.429], [1.003, 5.815, 23.405], [9.753, 7.102, 23.78], [0.864, 8.04, 19.039], [4.503, 4.35, 22.019], [10.556, 6.068, 18.639], [9.753, 8.481, 22.311], [10.597, 7.937, 17.12], [4.506, 9.602, 22.016], [9.753, 1.851, 23.776], [2.541, 2.904, 20.093], [2.754, 8.482, 22.31], [3.81, 6.476, 19.694], [1.004, 0.566, 23.403], [3.29, 0.469, 19.763], [1.009, 4.253, 19.142], [9.66, 8.638, 20.144], [6.252, 9.91, 23.842], [7.132, 0.826, 16.25], [9.753, 4.662, 23.834], [2.921, 8.299, 20.179], [4.579, 2.069, 19.671], [7.27, 5.577, 18.566], [8.152, 9.944, 19.844], [6.254, 1.85, 23.775], [8.003, 4.35, 22.017], [6.25, 7.101, 23.782], [4.45, 1.082, 15.075], [4.332, 3.893, 16.825], [7.007, 6.302, 15.073], [2.591, 7.335, 17.908], [5.917, 0.617, 19.399], [1.104, 6.589, 15.275], [8.996, 6.014, 13.319], [9.609, 2.4, 15.734], [0.326, 6.016, 16.741], [2.435, 9.065, 15.865], [3.346, 8.172, 13.014], [0.953, 9.322, 13.327], [2.818, 0.757, 16.682], [6.549, 9.526, 14.534], [10.225, 1.297, 14.652], [3.077, 0.313, 12.303], [6.63, 4.094, 14.084], [5.258, 7.605, 13.824], [4.26, 5.139, 18.07], [3.243, 2.332, 13.581], [0.817, 2.17, 18.212], [6.12, 0.73, 14.856]]}, "run_times": ["melt and quench of 2 cells with the learned potential PET-MAD, 64 runs (166 atoms): 2,355 to 5,177 s each on 4 vCPUs (AMD EPYC, Intel Xeon).", "r²SCAN relaxation, 128 runs (166 atoms): 123 to 894 s each on 16 vCPUs (AMD EPYC, Intel Xeon).", "HSE06 single point, 4 runs (166 atoms): 862 to 1,132 s each on 16 vCPUs (Intel Xeon)."]}